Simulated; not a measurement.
{"reaction": "HfCl(OMe)3 → Hf(OMe)3 + Cl", "what": "Loss of Cl from chlorotrimethoxohafnium as a radical, in the gas", "ligands": {"OMe": "methoxo"}, "about": "Each species is calculated as one uncharged molecule in vacuum, in its lowest form found, whatever its form in a real solid, liquid or vapour. Molecules are chosen to fill series, and some have never been made.", "series": ["Loss of Cl from MCl(OMe)3 as a radical, in the gas", "Loss of X from Hf(OMe)3X as a radical, in the gas", "Loss of Cl from HfClZ3 as a radical, in the gas", "Loss of Cl from HfClₙ(OMe)₄₋ₙ as a radical, in the gas"], "method": {"program": "The DFT code, in Gaussian basis sets, with all electrons and scalar relativity (X2C).", "structures": "Shapes, conformers and spins were searched with the learned potential OrbMol-v2. The lowest few of each spin were then relaxed in PBE0-D3(BJ), which also gave the harmonic vibrations. That used x2c-TZVPPall on C and H, and the energies' basis on other atoms.", "energies": "Single points on those structures, each with a search for lower electronic states, in x2c-TZVPPall (quadruple zeta from K on) with added diffuse functions, and with no counterpoise correction. Open shells are unrestricted, and so is a singlet where that lowers it. Each species has the spin that is lowest in ωB97M-V, which is the main method. ωB97M(2) is a double hybrid. Its second-order term can fail badly for a partly filled d shell, above all in the first row.", "CCSD(T)": "On restricted Hartree–Fock orbitals, in x2c-TZVPPall, plus MP2's change on going to x2c-QZVPPall with added diffuse functions. Hf to Hg instead have cc-pwCVTZ-PP and cc-pwCVQZ-PP, with core potentials. The valence is correlated, with any shells just under it, and the rest is frozen. It isn't extrapolated to a complete basis.", "thermal_terms": "An ideal gas at 1 bar, of rigid rotors with PBE0-D3(BJ)'s unscaled harmonic vibrations. The entropy of modes under about 100 cm⁻¹ is damped by Grimme's formula. Only one conformer counts, so entropies and free energies of floppy molecules are rough. All the methods share these terms, and the spin–orbit shift.", "charges_and_bond_orders": "Intrinsic charges and spin populations come from the DFT code's own form of intrinsic atomic orbitals, and bond orders are Wiberg–Mayer indices in similar orbitals.", "spin_orbit_coupling": "Its shift is that of self-consistent two-component PBE0, in a triple-zeta basis with spin–orbit core potentials on heavy atoms. A light degenerate radical has its first-order lowering instead, and a free F, Cl or Br atom has its hydride's shift plus that lowering (an atom's from the DFT code's built-in PBE atom)."}, "check_against_measurements": "This reaction counts as unchecked, as the check had too few cases like it. On 30 measured transition metals' bond enthalpies (nearly all to F, Cl or methyl, and none of them to Zr or Hf), ωB97M-V is off by a mean of 18 kJ/mol (4.8%), and passes the marks that were set beforehand.", "check_of_the_search": "Of 139 random reactions that were searched again, with 2.5 times the effort and other random starts, 0 of 263 species and 2 of 32 saddles came out over 4 kJ/mol lower. The largest fall in a barrier was 41 kJ/mol (13%). The reaction enthalpies moved by a mean of 0.1 kJ/mol (0.04%). That leaves out 1 whose repeat hadn't ended.", "products_less_reactants": {"enthalpy_at_298_K_kJ_per_mol": {"ωB97M-V": 523.2, "PBE0-D3(BJ)": 512.4, "r²SCAN-D4": 516.1, "ωB97M(2)": 517.6, "CCSD(T)": 517.2}, "agreement": "The 5 values agree on its sign. They span 11 kJ/mol, or 2% of ωB97M-V's.", "its_parts_kJ_per_mol": {"ωB97M-V electronic energy": 529.3, "spin–orbit shift": -3.6, "PBE0-D3(BJ) zero-point energy": -4.7, "heating to 298 K": 2.2}, "PBE0-D3(BJ)_entropy_at_298_K_J_per_mol_K": 151, "ωB97M-V_Gibbs_energy_at_1_bar_kJ_per_mol": {"298 K": 478, "500 K": 446, "700 K": 414}, "D3(BJ)_dispersion's_part_of_PBE0's_value_kJ_per_mol": 6.7}, "the_broken_bond_in_PBE0-D3(BJ)": {"ligand": "Cl", "distances_Å": {"Hf–Cl": 2.37}, "bond_order": 0.88, "relaxed_force_constant_N_per_m": 212, "ligand's_intrinsic_charge_e": -0.45, "ligand's_Bader_charge_e": -0.7, "electronic_energy_to_part_the_unrelaxed_fragments_kJ_per_mol": 539, "their_relaxation_afterwards_kJ_per_mol": {"the rest": -21, "the ligand": 0}}, "ceilings_on_the_rate": {"method": "A rough ceiling, as no path was searched: the equilibrium constant, times the rate at which the two products would rejoin if every collision of hard spheres 5 Å across did so, and at most kT/h. A barrier to rejoining, a change of spin or the need to line up makes the real rate lower, perhaps by powers of ten. It's the forward rate alone, in the high-pressure limit, so a small molecule at a reactor's pressure can be far slower, and a surface far faster. The rates aren't checked against measurements, and an error of 10 kJ/mol changes one 8-fold at 300 °C. The methods share their entropies, whose error can be tenfold too, and isn't in the spread.", "200 °C": {"log10_of_the_rate_per_s": {"ωB97M-V": -39.9, "PBE0-D3(BJ)": -38.7, "r²SCAN-D4": -39.1, "ωB97M(2)": -39.3, "CCSD(T)": -39.2}, "spread_across_methods_in_powers_of_ten": 1.2, "in_ωB97M-V": {"set_by": "the products' parting", "ΔH_kJ_per_mol": 523, "log10_of_the_prefactor_of_exp(−ΔH/RT)_per_s": 17.9}}, "300 °C": {"log10_of_the_rate_per_s": {"ωB97M-V": -29.8, "PBE0-D3(BJ)": -28.8, "r²SCAN-D4": -29.2, "ωB97M(2)": -29.3, "CCSD(T)": -29.2}, "spread_across_methods_in_powers_of_ten": 1.0, "in_ωB97M-V": {"set_by": "the products' parting", "ΔH_kJ_per_mol": 523, "log10_of_the_prefactor_of_exp(−ΔH/RT)_per_s": 17.9}}, "400 °C": {"log10_of_the_rate_per_s": {"ωB97M-V": -22.7, "PBE0-D3(BJ)": -21.9, "r²SCAN-D4": -22.1, "ωB97M(2)": -22.3, "CCSD(T)": -22.2}, "spread_across_methods_in_powers_of_ten": 0.8, "in_ωB97M-V": {"set_by": "the products' parting", "ΔH_kJ_per_mol": 523, "log10_of_the_prefactor_of_exp(−ΔH/RT)_per_s": 17.9}}}, "species": [{"species": "HfCl(OMe)3", "name": "chlorotrimethoxohafnium", "formula": "C3H9ClHfO3", "spin": "singlet", "starts_relaxed": {"by the learned potential": 32, "by DFT, until clearly higher": 1}, "in_PBE0-D3(BJ)": {"bonds_to_the_centre": [{"ligand": "Cl", "count": 1, "distances_Å": {"Hf–Cl": 2.37}, "bond_order": 0.88, "relaxed_force_constant_N_per_m": 212, "ligand's_intrinsic_charge_e": -0.45}, {"ligand": "OMe", "count": 3, "distances_Å": {"Hf–O": 1.898}, "bond_order": 1.02, "relaxed_force_constant_N_per_m": 434, "ligand's_intrinsic_charge_e": -0.35}], "angles_degrees": {"Cl–Hf–O": [109], "O–Hf–O": [110]}, "centre's_charge_e": {"intrinsic": 1.5, "Bader": 2.62}, "dipole_moment_D": 3.51, "highest_filled_level_eV": -7.99, "orbital_gap_eV": 7.58, "zero_point_energy_kJ_per_mol": 329.4, "entropy_at_298_K_J_per_mol_K": 497, "strongest_harmonic_infrared_bands_[cm⁻¹,km/mol]": [[502, 172], [1224, 1329], [1272, 180], [3015, 316], [3086, 187]], "atoms_Å": "Hf 0.000 0.000 0.000; Cl -2.007 1.260 -0.054; C 2.527 1.802 -1.073; O 1.428 1.080 -0.628; H 2.223 2.809 -1.372; H 2.989 1.311 -1.935; H 3.278 1.889 -0.281; C -0.244 -2.661 -1.909; O -0.191 -1.525 -1.114; H -0.122 -3.564 -1.303; H -1.209 -2.719 -2.422; H 0.547 -2.642 -2.665; C 0.669 -0.985 3.061; O 0.342 -0.546 1.785; H -0.041 -0.589 3.791; H 1.673 -0.650 3.340; H 0.643 -2.077 3.112"}}, {"species": "Hf(OMe)3", "name": "trimethoxohafnium", "formula": "C3H9HfO3", "spin": "doublet", "⟨S²⟩_in_ωB97M-V": 0.751, "starts_relaxed": {"by the learned potential": 32, "by DFT, until clearly higher": 1}, "in_PBE0-D3(BJ)": {"bonds_to_the_centre": [{"ligand": "OMe", "count": 3, "distances_Å": {"Hf–O": 1.909}, "bond_order": 1.01, "relaxed_force_constant_N_per_m": 411, "ligand's_intrinsic_charge_e": -0.38}], "angles_degrees": {"O–Hf–O": [120]}, "centre's_charge_e": {"intrinsic": 1.15, "Bader": 2.07}, "centre's_intrinsic_spin_population": 1.04, "dipole_moment_D": 0.01, "highest_filled_level_eV": -4.47, "orbital_gap_eV": 3.16, "zero_point_energy_kJ_per_mol": 324.6, "entropy_at_298_K_J_per_mol_K": 483, "strongest_harmonic_infrared_bands_[cm⁻¹,km/mol]": [[174, 31], [493, 152], [1222, 1393], [3010, 346], [3079, 203]], "atoms_Å": "Hf 0.000 0.000 0.000; C -3.050 -1.047 0.682; O -1.767 -0.606 0.394; H -3.733 -0.807 -0.138; H -3.430 -0.573 1.593; H -3.061 -2.131 0.830; C 1.439 -0.848 -2.841; O 0.834 -0.495 -1.644; H 0.697 -1.205 -3.563; H 2.171 -1.646 -2.682; H 1.959 0.009 -3.280; C 1.607 1.897 2.164; O 0.934 1.097 1.252; H 0.916 2.586 2.661; H 2.382 2.488 1.666; H 2.087 1.282 2.932"}}, {"species": "Cl", "name": "chlorine atom", "formula": "Cl", "smiles": "[Cl]", "spin": "doublet", "⟨S²⟩_in_ωB97M-V": 0.752}], "run_times": ["search over shapes, conformers and spins, with the learned potential OrbMol-v2, 2 runs (16 to 17 atoms): 78 to 83 s each on 4 vCPUs (AMD EPYC).", "PBE0-D3(BJ) relaxations and vibrations, in the DFT code, 2 runs (16 to 17 atoms): 288 to 297 s each on 8 vCPUs (AMD EPYC).", "single points in four functionals, with PBE0's charges and bond orders, in the DFT code, 2 runs (16 to 17 atoms): 140 to 144 s each on 8 vCPUs (AMD EPYC).", "PBE0-D3(BJ) relaxations and vibrations, in the DFT code (1 atoms): 5 s on 4 vCPUs (Intel Xeon).", "single points in four functionals, with PBE0's charges and bond orders, in the DFT code (1 atoms): 7 s on 4 vCPUs (Intel Xeon).", "PBE0 single points without and with spin–orbit coupling, in the DFT code, 2 runs (16 to 17 atoms): 19 to 48 s each on 8 vCPUs (AMD EPYC).", "CCSD(T) in a triple-zeta basis, and MP2 in a quadruple-zeta one, in the DFT code, 2 runs (16 to 17 atoms): 352 to 1,003 s each on 32 vCPUs (AMD EPYC, Intel Xeon).", "CCSD(T) in a triple-zeta basis, and MP2 in a quadruple-zeta one, in the DFT code, in which at least one calculation stopped for want of memory (16 atoms): 110 s on 16 vCPUs (AMD EPYC).", "PBE0 single points without and with spin–orbit coupling, in the DFT code (2 atoms): 3 s on 4 vCPUs (AMD EPYC).", "CCSD(T) in a triple-zeta basis, and MP2 in a quadruple-zeta one, in the DFT code (1 atoms): 4 s on 4 vCPUs (AMD EPYC).", "PBE0-D3(BJ) single points of the two unrelaxed fragments, in the DFT code (16 atoms): 26 s on 4 vCPUs (AMD EPYC)."]}